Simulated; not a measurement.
{"formula": "Ba2CaTeO6", "space_group": "Fm-3m", "property": "electronic permittivity and Born charges", "method": {"name": "HSE06 perturbation theory, with the ions held, on the structure from r²SCAN", "program": "dft", "known_error": "In our tests of HSE06 on 19 crystals without moments, the electronic permittivity was typically 2% from the measured one, and at worst 35% too low."}, "notes": ["The indices and the reflectance, at normal incidence, hold well below the gap and above the vibrations, and the polarisability is by Clausius and Mossotti's relation.", "Tensors have x along a and y in the plane of a and b, and a Born tensor is that of the atom at its site's listed position, with a row for each direction of the field.", "The structure's stability wasn't tested in HSE06.", "The values leave out spin–orbit coupling.", "The remaining notes are on the crystal's structure and ground state.", "The gap in r²SCAN is typically 20 to 30% too narrow, by our tests."], "values": {"electronic_permittivity": 3.55, "refractive_index": 1.88, "principal_refractive_indices": [1.883, 1.883, 1.883], "birefringence": 0.0, "reflectance_below_the_gap": 0.094, "electronic_polarisability_Å3_per_formula_unit": 16.3, "electronic_permittivity_tensor": [[3.55, 0, 0], [0, 3.55, 0], [0, 0, 3.55]], "born_charges_e": [{"site": "Ba", "mean": 2.72}, {"site": "Ca", "mean": 2.76}, {"site": "Te", "mean": 4.88}, {"site": "O", "mean": -2.18, "tensor": [[-2.83, 0, 0], [0, -1.86, 0], [0, 0, -1.86]]}]}, "structure": {"cell": {"a": 8.409}, "sites": [["Ba", "8c", 0.25, 0.25, 0.25], ["Ca", "4a", 0, 0, 0], ["Te", "4b", 0.5, 0.5, 0.5], ["O", "24e", 0.2705, 0, 0]], "relaxed_in": "r²SCAN", "starting_structure": "a calculated one from the Materials Project"}, "ground_state": {"method": "r²SCAN", "program": "dft", "energy_above_hull_meV_per_atom": 0, "magnetic_order": "none"}, "run_times": {"this_property": ["HSE06 single point (10 atoms, 16 k-points): 7 s on 16 vCPUs (AMD EPYC).", "HSE06 DFPT permittivity and Born charges with their ground state (10 atoms, 16 k-points, 32-point k-mesh for the field's response in a reduced basis, 2×2×2 k-mesh for the exact exchange in that response): 4.9 min on 16 vCPUs (AMD EPYC).", "Together these used 80 vCPU-minutes."]}}